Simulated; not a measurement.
{"formula": "Ba6In5N", "space_group": "R-3c", "property": "vacancy", "of": {"defect": "Ba vacancy", "charge": 0}, "method": {"name": "r²SCAN supercell, relaxed in a fixed cell", "program": "dft", "known_error": "In 25 pure metals the vacancy's energy was 0.3 eV from the measured one on average and up to 1.1 eV off; no alloy or metallic compound was checked, and of magnetic compounds only two oxides, whose O vacancies were 0.3 and 0.9 eV too high."}, "notes": ["It is in a ferromagnetic supercell of 72 atoms that repeats every 14.3 Å.", "In the compound the chemical potential of Ba is at most its element's, and wherever it is lower, the vacancy costs less by as much."], "caution": "Some of these results are doubtful; see the notes after them.", "structure": {"cell": {"a": 8.276, "c": 44.361}, "sites": [["Ba", "36f", 0.0178, 0.4505, 0.2016], ["In", "12c", 0, 0, 0.1937], ["In", "18e", 0.7858, 0, 0.25], ["N", "6b", 0, 0, 0]], "relaxed_in": "r²SCAN", "starting_structure": "a measured one from the Crystallography Open Database"}, "values": {"formation_energy_with_its_atom_put_in_its_element_eV": 1.62, "the_same_with_no_atom_moved_eV": 2.39, "element_as": "bcc Ba (space group Im-3m)", "change_of_net_moment_muB": null}, "ground_state": {"method": "r²SCAN", "program": "dft", "energy_above_hull_meV_per_atom": 0, "magnetic_order": "ferromagnetic", "kind_of_order_is_decided_in_this_method": false}, "notes_on_the_results": {"notes": ["Relaxing moves the nearest atom, N, by 0.40 Å outwards.", "It changes the crystal's net moment by −2.68 μB. The supercell loses most of its net moment, so a lone defect's effect on the moment may be very different.", "A learned potential (PET-OMat) gave DFT its first guess, and found no other low minimum by pushing the atoms around this vacancy. From the undistorted crystal, DFT reached the same energy.", "The remaining notes are on the crystal's structure and ground state.", "The magnetic order is undecided, since a rougher run with opposed spins, which are slight within the atomic spheres, ended near or below parallel spins and wasn't followed up. DFT often gives a metal weak moments that the real one lacks, so this one's may not be real."]}, "run_times": {"this_property": ["The learned potential PET-OMat, relaxations of a supercell with a vacancy (71 atoms, 1 defect position): 30 s on 16 vCPUs (Intel Xeon).", "r²SCAN relaxation in a fixed cell, 3 runs (8 k-points, spin-polarised): from 5.4 min (72 atoms, 4 steps) to 10 min (71 atoms, 6 steps) on 16 vCPUs (AMD EPYC), summing to 23 min.", "r²SCAN single point, 5 runs (spin-polarised): from 81 s (24 atoms, 24 k-points) to 6.7 min (24 atoms, 192 k-points) on 16 vCPUs (Intel Xeon), summing to 19 min.", "r²SCAN single point (71 atoms, 4×4×4 k-mesh, spin-polarised): 11 min on 32 vCPUs (AMD EPYC).", "Together these used 17 vCPU-hours.", "Its runs, timed or not, include those on the perfect crystal, but not any shared ones behind its element's energy."]}}